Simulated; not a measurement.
{"series": "Core levels of the products of the adsorption of EtCOOH on bare silicides and aluminides", "what_changes": "the compound", "about": "These values are gathered from the members' own records, and the series may have further members that aren't given here. A pair of members is compared in the methods that have both. The methods disagree on it if two put it in opposite orders, each by more than any stated margin, and it's otherwise too close to tell if one is within that margin. Signs are counted likewise. A percentage is null where the mean size is within the margin. Agreement between methods doesn't show that they're right.", "quantities": [{"quantity": "O 1s binding energy from the Fermi level, in eV", "methods_and_checks": ["Plane-wave PAW DFT in VASP 6.6.1, as the difference of total energies with and without a core hole, corrected on a surface for the hole's periodic images. Each functional takes the same structure, which r²SCAN+rVV10 in our DFT code relaxed, mostly from a learned potential's proposal. Each element's binding energies are tied to one measured line, so the functionals' agreement on their size shows little, and it's their changes between members that test them. The runs have a frozen core, and on our test molecules r²SCAN's 2p shifts of Al, Si, P and S were on average 6 to 7% larger than all-electron PySCF's, by up to 0.6 eV, and some metals' were off by as large a share or more. A small shift whose initial- and final-state parts nearly cancel can be off by a larger one. A member with unlike atoms of an element gives the sort that its note names. Unless the quantity names an element, that atom can be of another element from one member to the next, as the one that binds comes first. Outside metals each face has its own zero, its vacuum level, so a change of binding energy between faces includes that of their potentials, and spectra wouldn't show it as it stands. Members can differ in their site and coverage, and their own records have the known errors."], "members": [{"member": "bare CoSi₂(111), ending in a Si–Co–Si trilayer", "note": "1s of O in C3H5O, bonded to C, and to Si of the surface; its sort is unchecked against measurements", "r²SCAN": 531.7, "RPBE": 531.68, "PBEsol": 531.82}, {"member": "bare NiSi(010), in the setting Pnma, whose b is the shortest axis", "note": "1s of O in C3H5O, bonded to C, and to Si of the surface; its sort is unchecked against measurements", "r²SCAN": 531.39, "RPBE": 531.38, "PBEsol": 531.57}], "agreement": {"margin": 0.1, "all methods": {"on_each_member's_sign": {"agree": 2, "disagree": 0}, "on_each_pair's_order": {"agree": 1, "disagree": 0}}, "RPBE against r²SCAN": {"on_each_member's_sign": {"agree": 2, "disagree": 0}, "on_each_pair's_order": {"agree": 1, "disagree": 0}, "mean_difference": -0.015, "mean_absolute_difference_as_percent_of_the_mean_size": 0.0, "mean_absolute_difference_in_changes_between_members_as_percent_of_their_mean_size": 3.2}, "PBEsol against r²SCAN": {"on_each_member's_sign": {"agree": 2, "disagree": 0}, "on_each_pair's_order": {"agree": 1, "disagree": 0}, "mean_difference": 0.15, "mean_absolute_difference_as_percent_of_the_mean_size": 0.0, "mean_absolute_difference_in_changes_between_members_as_percent_of_their_mean_size": 19.4}}}, {"quantity": "shift from free EtCOOH's O bonded to C, in eV", "methods_and_checks": ["Plane-wave PAW DFT in VASP 6.6.1, as the difference of total energies with and without a core hole, corrected on a surface for the hole's periodic images. Each functional takes the same structure, which r²SCAN+rVV10 in our DFT code relaxed, mostly from a learned potential's proposal. Each element's binding energies are tied to one measured line, so the functionals' agreement on their size shows little, and it's their changes between members that test them. The runs have a frozen core, and on our test molecules r²SCAN's 2p shifts of Al, Si, P and S were on average 6 to 7% larger than all-electron PySCF's, by up to 0.6 eV, and some metals' were off by as large a share or more. A small shift whose initial- and final-state parts nearly cancel can be off by a larger one. A member with unlike atoms of an element gives the sort that its note names. Unless the quantity names an element, that atom can be of another element from one member to the next, as the one that binds comes first. Outside metals each face has its own zero, its vacuum level, so a change of binding energy between faces includes that of their potentials, and spectra wouldn't show it as it stands. Members can differ in their site and coverage, and their own records have the known errors."], "members": [{"member": "bare CoSi₂(111), ending in a Si–Co–Si trilayer", "note": "1s of O in C3H5O, bonded to C, and to Si of the surface; counted from free EtCOOH's O bonded to C; its sort is unchecked against measurements", "r²SCAN": -1.06, "RPBE": -1.21, "PBEsol": -1.11}, {"member": "bare NiSi(010), in the setting Pnma, whose b is the shortest axis", "note": "1s of O in C3H5O, bonded to C, and to Si of the surface; counted from free EtCOOH's O bonded to C; its sort is unchecked against measurements", "RPBE": -2.04, "PBEsol": -1.83}]}, {"quantity": "C 1s binding energy from the Fermi level, in eV", "methods_and_checks": ["Plane-wave PAW DFT in VASP 6.6.1, as the difference of total energies with and without a core hole, corrected on a surface for the hole's periodic images. Each functional takes the same structure, which r²SCAN+rVV10 in our DFT code relaxed, mostly from a learned potential's proposal. Each element's binding energies are tied to one measured line, so the functionals' agreement on their size shows little, and it's their changes between members that test them. The runs have a frozen core, and on our test molecules r²SCAN's 2p shifts of Al, Si, P and S were on average 6 to 7% larger than all-electron PySCF's, by up to 0.6 eV, and some metals' were off by as large a share or more. A small shift whose initial- and final-state parts nearly cancel can be off by a larger one. A member with unlike atoms of an element gives the sort that its note names. Unless the quantity names an element, that atom can be of another element from one member to the next, as the one that binds comes first. Outside metals each face has its own zero, its vacuum level, so a change of binding energy between faces includes that of their potentials, and spectra wouldn't show it as it stands. Members can differ in their site and coverage, and their own records have the known errors."], "members": [{"member": "bare CoSi₂(111), ending in a Si–Co–Si trilayer", "note": "1s of C in C3H5O, bonded to O and C, and to Co of the surface; its sort is unchecked against measurements", "r²SCAN": 285.05, "RPBE": 284.99, "PBEsol": 285.19}, {"member": "bare NiSi(010), in the setting Pnma, whose b is the shortest axis", "note": "1s of C in C3H5O, bonded to O and C, and to Si and Ni of the surface; its sort is unchecked against measurements", "r²SCAN": 284.23, "RPBE": 284.28, "PBEsol": 284.48}], "agreement": {"margin": 0.1, "all methods": {"on_each_member's_sign": {"agree": 2, "disagree": 0}, "on_each_pair's_order": {"agree": 1, "disagree": 0}}, "RPBE against r²SCAN": {"on_each_member's_sign": {"agree": 2, "disagree": 0}, "on_each_pair's_order": {"agree": 1, "disagree": 0}, "mean_difference": -0.005, "mean_absolute_difference_as_percent_of_the_mean_size": 0.0, "mean_absolute_difference_in_changes_between_members_as_percent_of_their_mean_size": 13.4}, "PBEsol against r²SCAN": {"on_each_member's_sign": {"agree": 2, "disagree": 0}, "on_each_pair's_order": {"agree": 1, "disagree": 0}, "mean_difference": 0.195, "mean_absolute_difference_as_percent_of_the_mean_size": 0.1, "mean_absolute_difference_in_changes_between_members_as_percent_of_their_mean_size": 13.4}}}, {"quantity": "shift from free EtCOOH's C bonded to 2 O and C, in eV", "methods_and_checks": ["Plane-wave PAW DFT in VASP 6.6.1, as the difference of total energies with and without a core hole, corrected on a surface for the hole's periodic images. Each functional takes the same structure, which r²SCAN+rVV10 in our DFT code relaxed, mostly from a learned potential's proposal. Each element's binding energies are tied to one measured line, so the functionals' agreement on their size shows little, and it's their changes between members that test them. The runs have a frozen core, and on our test molecules r²SCAN's 2p shifts of Al, Si, P and S were on average 6 to 7% larger than all-electron PySCF's, by up to 0.6 eV, and some metals' were off by as large a share or more. A small shift whose initial- and final-state parts nearly cancel can be off by a larger one. A member with unlike atoms of an element gives the sort that its note names. Unless the quantity names an element, that atom can be of another element from one member to the next, as the one that binds comes first. Outside metals each face has its own zero, its vacuum level, so a change of binding energy between faces includes that of their potentials, and spectra wouldn't show it as it stands. Members can differ in their site and coverage, and their own records have the known errors."], "members": [{"member": "bare CoSi₂(111), ending in a Si–Co–Si trilayer", "note": "1s of C in C3H5O, bonded to O and C, and to Co of the surface; counted from free EtCOOH's C bonded to 2 O and C; its sort is unchecked against measurements", "r²SCAN": -4.63, "RPBE": -4.63, "PBEsol": -4.48}, {"member": "bare NiSi(010), in the setting Pnma, whose b is the shortest axis", "note": "1s of C in C3H5O, bonded to O and C, and to Si and Ni of the surface; counted from free EtCOOH's C bonded to 2 O and C; its sort is unchecked against measurements", "r²SCAN": -6.02, "RPBE": -5.86, "PBEsol": -5.66}], "agreement": {"margin": 0.1, "all methods": {"on_each_member's_sign": {"agree": 2, "disagree": 0}, "on_each_pair's_order": {"agree": 1, "disagree": 0}}, "RPBE against r²SCAN": {"on_each_member's_sign": {"agree": 2, "disagree": 0}, "on_each_pair's_order": {"agree": 1, "disagree": 0}, "mean_difference": 0.08, "mean_absolute_difference_as_percent_of_the_mean_size": 1.5, "mean_absolute_difference_in_changes_between_members_as_percent_of_their_mean_size": 11.5}, "PBEsol against r²SCAN": {"on_each_member's_sign": {"agree": 2, "disagree": 0}, "on_each_pair's_order": {"agree": 1, "disagree": 0}, "mean_difference": 0.255, "mean_absolute_difference_as_percent_of_the_mean_size": 4.8, "mean_absolute_difference_in_changes_between_members_as_percent_of_their_mean_size": 15.1}}}, {"quantity": "shift from free EtCOOH's O bonded to H and C, in eV", "methods_and_checks": ["Plane-wave PAW DFT in VASP 6.6.1, as the difference of total energies with and without a core hole, corrected on a surface for the hole's periodic images. Each functional takes the same structure, which r²SCAN+rVV10 in our DFT code relaxed, mostly from a learned potential's proposal. Each element's binding energies are tied to one measured line, so the functionals' agreement on their size shows little, and it's their changes between members that test them. The runs have a frozen core, and on our test molecules r²SCAN's 2p shifts of Al, Si, P and S were on average 6 to 7% larger than all-electron PySCF's, by up to 0.6 eV, and some metals' were off by as large a share or more. A small shift whose initial- and final-state parts nearly cancel can be off by a larger one. A member with unlike atoms of an element gives the sort that its note names. Unless the quantity names an element, that atom can be of another element from one member to the next, as the one that binds comes first. Outside metals each face has its own zero, its vacuum level, so a change of binding energy between faces includes that of their potentials, and spectra wouldn't show it as it stands. Members can differ in their site and coverage, and their own records have the known errors."], "members": [{"member": "bare CoSi₂(111), ending in a Si–Co–Si trilayer", "note": "1s of O in OH, bonded to H, and to Si of the surface; counted from free EtCOOH's O bonded to H and C; its sort is unchecked against measurements", "r²SCAN": -3.51, "RPBE": -3.63, "PBEsol": -3.54}, {"member": "bare NiSi(010), in the setting Pnma, whose b is the shortest axis", "note": "1s of O in OH, bonded to H, and to Si of the surface; counted from free EtCOOH's O bonded to H and C; its sort is unchecked against measurements", "r²SCAN": -4.04, "RPBE": -4.11, "PBEsol": -4.0}], "agreement": {"margin": 0.1, "all methods": {"on_each_member's_sign": {"agree": 2, "disagree": 0}, "on_each_pair's_order": {"agree": 1, "disagree": 0}}, "RPBE against r²SCAN": {"on_each_member's_sign": {"agree": 2, "disagree": 0}, "on_each_pair's_order": {"agree": 1, "disagree": 0}, "mean_difference": -0.095, "mean_absolute_difference_as_percent_of_the_mean_size": 2.5, "mean_absolute_difference_in_changes_between_members_as_percent_of_their_mean_size": 9.4}, "PBEsol against r²SCAN": {"on_each_member's_sign": {"agree": 2, "disagree": 0}, "on_each_pair's_order": {"agree": 1, "disagree": 0}, "mean_difference": 0.005, "mean_absolute_difference_as_percent_of_the_mean_size": 0.9, "mean_absolute_difference_in_changes_between_members_as_percent_of_their_mean_size": 13.2}}}, {"quantity": "shift from free EtCOOH's C bonded to 2 H and 2 C, in eV", "methods_and_checks": ["Plane-wave PAW DFT in VASP 6.6.1, as the difference of total energies with and without a core hole, corrected on a surface for the hole's periodic images. Each functional takes the same structure, which r²SCAN+rVV10 in our DFT code relaxed, mostly from a learned potential's proposal. Each element's binding energies are tied to one measured line, so the functionals' agreement on their size shows little, and it's their changes between members that test them. The runs have a frozen core, and on our test molecules r²SCAN's 2p shifts of Al, Si, P and S were on average 6 to 7% larger than all-electron PySCF's, by up to 0.6 eV, and some metals' were off by as large a share or more. A small shift whose initial- and final-state parts nearly cancel can be off by a larger one. A member with unlike atoms of an element gives the sort that its note names. Unless the quantity names an element, that atom can be of another element from one member to the next, as the one that binds comes first. Outside metals each face has its own zero, its vacuum level, so a change of binding energy between faces includes that of their potentials, and spectra wouldn't show it as it stands. Members can differ in their site and coverage, and their own records have the known errors."], "members": [{"member": "bare CoSi₂(111), ending in a Si–Co–Si trilayer", "note": "1s of C in C3H5O, bonded to 2 H and 2 C; counted from free EtCOOH's C bonded to 2 H and 2 C; its sort is unchecked against measurements", "r²SCAN": -1.79, "RPBE": -1.88, "PBEsol": -1.82}, {"member": "bare NiSi(010), in the setting Pnma, whose b is the shortest axis", "note": "1s of C in C3H5O, bonded to 2 H and 2 C; counted from free EtCOOH's C bonded to 2 H and 2 C; its sort is unchecked against measurements", "r²SCAN": -2.39, "RPBE": -2.41, "PBEsol": -2.33}], "agreement": {"margin": 0.1, "all methods": {"on_each_member's_sign": {"agree": 2, "disagree": 0}, "on_each_pair's_order": {"agree": 1, "disagree": 0}}, "RPBE against r²SCAN": {"on_each_member's_sign": {"agree": 2, "disagree": 0}, "on_each_pair's_order": {"agree": 1, "disagree": 0}, "mean_difference": -0.055, "mean_absolute_difference_as_percent_of_the_mean_size": 2.6, "mean_absolute_difference_in_changes_between_members_as_percent_of_their_mean_size": 11.7}, "PBEsol against r²SCAN": {"on_each_member's_sign": {"agree": 2, "disagree": 0}, "on_each_pair's_order": {"agree": 1, "disagree": 0}, "mean_difference": 0.015, "mean_absolute_difference_as_percent_of_the_mean_size": 2.2, "mean_absolute_difference_in_changes_between_members_as_percent_of_their_mean_size": 15.0}}}, {"quantity": "shift from free EtCOOH's C bonded to 3 H and C, in eV", "methods_and_checks": ["Plane-wave PAW DFT in VASP 6.6.1, as the difference of total energies with and without a core hole, corrected on a surface for the hole's periodic images. Each functional takes the same structure, which r²SCAN+rVV10 in our DFT code relaxed, mostly from a learned potential's proposal. Each element's binding energies are tied to one measured line, so the functionals' agreement on their size shows little, and it's their changes between members that test them. The runs have a frozen core, and on our test molecules r²SCAN's 2p shifts of Al, Si, P and S were on average 6 to 7% larger than all-electron PySCF's, by up to 0.6 eV, and some metals' were off by as large a share or more. A small shift whose initial- and final-state parts nearly cancel can be off by a larger one. A member with unlike atoms of an element gives the sort that its note names. Unless the quantity names an element, that atom can be of another element from one member to the next, as the one that binds comes first. Outside metals each face has its own zero, its vacuum level, so a change of binding energy between faces includes that of their potentials, and spectra wouldn't show it as it stands. Members can differ in their site and coverage, and their own records have the known errors."], "members": [{"member": "bare CoSi₂(111), ending in a Si–Co–Si trilayer", "note": "1s of C in C3H5O, bonded to 3 H and C; counted from free EtCOOH's C bonded to 3 H and C; its sort is unchecked against measurements", "r²SCAN": -1.25, "RPBE": -1.35, "PBEsol": -1.31}, {"member": "bare NiSi(010), in the setting Pnma, whose b is the shortest axis", "note": "1s of C in C3H5O, bonded to 3 H and C; counted from free EtCOOH's C bonded to 3 H and C; its sort is unchecked against measurements", "r²SCAN": -1.86, "RPBE": -1.88, "PBEsol": -1.82}], "agreement": {"margin": 0.1, "all methods": {"on_each_member's_sign": {"agree": 2, "disagree": 0}, "on_each_pair's_order": {"agree": 1, "disagree": 0}}, "RPBE against r²SCAN": {"on_each_member's_sign": {"agree": 2, "disagree": 0}, "on_each_pair's_order": {"agree": 1, "disagree": 0}, "mean_difference": -0.06, "mean_absolute_difference_as_percent_of_the_mean_size": 3.9, "mean_absolute_difference_in_changes_between_members_as_percent_of_their_mean_size": 13.1}, "PBEsol against r²SCAN": {"on_each_member's_sign": {"agree": 2, "disagree": 0}, "on_each_pair's_order": {"agree": 1, "disagree": 0}, "mean_difference": -0.01, "mean_absolute_difference_as_percent_of_the_mean_size": 3.2, "mean_absolute_difference_in_changes_between_members_as_percent_of_their_mean_size": 16.4}}}, {"quantity": "shift from the substrate's own line, of a surface atom that the species has changed, in eV", "methods_and_checks": ["Plane-wave PAW DFT in VASP 6.6.1, as the difference of total energies with and without a core hole, corrected on a surface for the hole's periodic images. Each functional takes the same structure, which r²SCAN+rVV10 in our DFT code relaxed, mostly from a learned potential's proposal. Each element's binding energies are tied to one measured line, so the functionals' agreement on their size shows little, and it's their changes between members that test them. The runs have a frozen core, and on our test molecules r²SCAN's 2p shifts of Al, Si, P and S were on average 6 to 7% larger than all-electron PySCF's, by up to 0.6 eV, and some metals' were off by as large a share or more. A small shift whose initial- and final-state parts nearly cancel can be off by a larger one. A member with unlike atoms of an element gives the sort that its note names. Unless the quantity names an element, that atom can be of another element from one member to the next, as the one that binds comes first. Outside metals each face has its own zero, its vacuum level, so a change of binding energy between faces includes that of their potentials, and spectra wouldn't show it as it stands. Members can differ in their site and coverage, and their own records have the known errors."], "members": [{"member": "bare CoSi₂(111), ending in a Si–Co–Si trilayer", "note": "2p3/2 of surface Co bonded to 7 Si, and to C of the species; its sort is unchecked against measurements", "r²SCAN": 0.4, "RPBE": 0.37, "PBEsol": 0.36}, {"member": "bare NiSi(010), in the setting Pnma, whose b is the shortest axis", "note": "2p3/2 of surface Ni bonded to 4 Si, and to C of the species; its sort is unchecked against measurements", "r²SCAN": -0.75, "RPBE": -0.72, "PBEsol": -0.72}], "agreement": {"margin": 0.1, "all methods": {"on_each_member's_sign": {"agree": 2, "disagree": 0}, "on_each_pair's_order": {"agree": 1, "disagree": 0}}, "RPBE against r²SCAN": {"on_each_member's_sign": {"agree": 2, "disagree": 0}, "on_each_pair's_order": {"agree": 1, "disagree": 0}, "mean_difference": 0.0, "mean_absolute_difference_as_percent_of_the_mean_size": 5.2, "mean_absolute_difference_in_changes_between_members_as_percent_of_their_mean_size": 5.2}, "PBEsol against r²SCAN": {"on_each_member's_sign": {"agree": 2, "disagree": 0}, "on_each_pair's_order": {"agree": 1, "disagree": 0}, "mean_difference": -0.005, "mean_absolute_difference_as_percent_of_the_mean_size": 6.1, "mean_absolute_difference_in_changes_between_members_as_percent_of_their_mean_size": 6.1}}}]}